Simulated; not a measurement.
{"formula": "Ni2RhCu", "space_group": "I4/mmm", "property": "electric field gradients and quadrupole couplings", "method": {"name": "r²SCAN", "program": "our DFT code", "known_error": "In our tests on 74 crystals, none a known magnet or with a U, 83 quadrupole couplings lay typically 10% from the measured ones, but small ones can be far off, and in four salts with nearly degenerate d orbitals Fe's Mössbauer splittings were mostly 1.6 to 3 times too large."}, "notes": ["The gradients are for atoms at rest. Vzz is the tensor's principal value of largest size. A coupling is the size of eQVzz/h, for the isotope's tabulated quadrupole moment Q (Stone, IAEA, INDC(NDS)-0833, 2021).", "The gradient at Ni is less sure than the known error says. In our repeats of gradients over 0.3 × 10²¹ V/m² that passed our other checks, our DFT code's and VASP's sizes differed by over a quarter at 17 of 48 sites of Ni and 12 of 44 of Ir, against 4% of all others.", "The gradients are those of the magnetic state, whose order, uneven filling of the orbitals or slight distortion can give a site a gradient or an asymmetry that the structure's symmetry forbids. Where it makes a site's atoms differ, the largest is given. An NQR line leaves out the hyperfine field of that order, which would split it.", "The remaining notes are on the crystal's structure and ground state.", "r²SCAN can give a metal moments that are too large, or that the real one lacks, and can choose the wrong order."], "caution": "Some of these results are doubtful; see the notes after them.", "values": {"sites": {"Ni": {"Vzz_1e21_V_per_m2": -1.11, "asymmetry": 0.0, "isotope": "61Ni", "quadrupole_coupling_size_MHz": 4.36, "highest_NQR_line_MHz": 2.18}, "Rh": {"Vzz_1e21_V_per_m2": 0.17, "asymmetry": 0.0}, "Cu": {"Vzz_1e21_V_per_m2": 1.36, "asymmetry": 0.0, "Vzz_axis": "along c", "isotope": "63Cu", "quadrupole_coupling_size_MHz": 7.26, "highest_NQR_line_MHz": 3.63}}}, "structure": {"cell": {"a": 3.598, "c": 7.221}, "sites": [["Ni", "4d", 0, 0.5, 0.25], ["Rh", "2a", 0, 0, 0], ["Cu", "2b", 0, 0, 0.5]], "relaxed_in": "r²SCAN", "starting_structure": "a calculated one from the Alexandria database"}, "ground_state": {"method": "r²SCAN", "program": "our DFT code", "energy_above_hull_meV_per_atom": 39, "magnetic_order": "ferromagnetic"}, "notes_on_the_results": {"notes": ["By Löwdin's projections, Cu's d orbitals hold 9.71 electrons, and dxy + dx²−y² − (dxz + dyz)/2 − dz² is −0.03, with z along the axis of Vzz. These counts move charge from anions to cations, so they compare only between sites with like neighbours, and to about 0.03 electron. A positive imbalance makes Vzz more positive, but uneven p orbitals, which aren't counted, often outweigh it.", "At Ni and Rh, a coarser mesh of k-points may change the gradient by up to a quarter, or by 0.04 × 10²¹ V/m² where it is small.", "The remaining notes are on the crystal's structure and ground state.", "The ground state leaves out spin–orbit coupling, which is strong on Rh, and can change or remove the moments, and with them the order and any gap."]}, "run_times": {"this_property": ["Our DFT code, r²SCAN single point with electric field gradients, 2 runs (4 atoms, spin-polarised): 39 s (8,192 k-points) and 72 s (21,296 k-points) on 16 vCPUs (AMD EPYC).", "Our DFT code, r²SCAN single point (4 atoms, 4,500 k-points, spin-polarised): 79 s on 4 vCPUs (AMD EPYC).", "Together these used 35 vCPU-minutes."]}}